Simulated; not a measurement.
{"formula": "Mg3Bi2", "space_group": "P-3m1", "property": "pair of antisites", "of": {"defect": "Bi and Mg on each other's sites", "charge": 0}, "method": {"name": "r²SCAN+rVV10 supercell, relaxed in a fixed cell", "program": "dft", "known_error": "It wasn't checked against measurement; in our tests larger cells changed it by up to 0.52 eV, and may change it by more where the two atoms aren't neighbours or leave their sites."}, "notes": ["Two nearby atoms of unlike elements, from among Bi and Mg, were exchanged in a supercell of 60 atoms that repeats every 11.9 Å, and all atoms were relaxed in the fixed cell.", "Only the neutral defect was calculated, though in a crystal with a gap a charged one may cost less.", "An element's sites are numbered in the order in which the structure lists them.", "The values leave out spin–orbit coupling.", "The remaining notes are on the crystal's structure and ground state.", "Without spin–orbit coupling, the gap in r²SCAN+rVV10 of a compound of Pb, Bi or Po can be far wider than the real one, as it is in PbTe and Bi₂Te₃.", "With spin–orbit coupling a gap in r²SCAN+rVV10 is usually too narrow, so it needn't be nearer the real one than the gap without."], "values": {"energy_to_exchange_two_nearby_atoms_eV": 3.47}, "structure": {"cell": {"a": 4.647, "c": 7.373}, "sites": [["Mg", "1a", 0, 0, 0], ["Mg", "2d", "1/3", "2/3", 0.3711], ["Bi", "2d", "1/3", "2/3", 0.7773]], "relaxed_in": "r²SCAN+rVV10", "starting_structure": "a calculated one from the Materials Project"}, "ground_state": {"method": "r²SCAN+rVV10", "program": "dft", "energy_above_hull_meV_per_atom": 0, "magnetic_order": "none"}, "notes_on_the_results": {"notes": ["The cheapest pair that stays exchanged is Bi–Mg1 (3.15 Å), whose exchange takes 3.47 eV.", "The mean distance to the atoms that were nearest to each site goes from 3.02 to 3.03 Å with Mg on Bi's site (6 Mg and 1 Bi, which end at 2.92 to 3.19 Å) and from 3.15 to 3.28 Å with Bi on Mg1's site (1 Mg and 5 Bi, which end at 2.92 to 3.73 Å). Those atoms are each site's nearest before the swap, and needn't be so afterwards. The distances that shorten by 0.4 Å or more, to under 3.6 Å, are 1 Bi–Mg from 3.83 to 3.25 Å, 1 Bi–Mg from 3.83 to 3.41 Å and 1 Bi–Mg from 4.24 to 3.42 Å. One Mg atom moves by 0.6 Å.", "The crystal's gap in r²SCAN+rVV10 is 0.26 eV, and the swap leaves no level deep in it, and no free electrons or holes.", "The final run's finer k-points raised the swap's energy by 0.12 eV, which is included. A learned potential (PET-OMat) gave DFT its first guesses, and found no other low minimum by pushing the atoms around this pair, leaving aside any in which it goes back. Also relaxed: Bi–Mg2 (4.38 Å), 1.06 eV higher. Bi–Mg2 (2.90 Å) and Bi–Mg2 (2.99 Å) don't count, since on relaxing one of the two atoms goes back to its own site. But the exchange of Bi–Mg2 (2.90 Å) then leaves another defect, with an atom of Mg 2.5 Å from the nearest Mg site. That takes only about 1.6 eV, on the relaxation's k-points and with no further check, so the crystal may disorder more easily than its swap suggests.", "The remaining notes are on the crystal's structure and ground state.", "Spin–orbit coupling takes the ground state's density of states at the Fermi level from 0.00 to 0.03 per eV per atom."]}, "run_times": {"this_property": ["The learned potential PET-OMat, relaxations of a supercell with an antisite pair, 2 runs (60 atoms): 58 s (1 defect position) and 63 s (3 defect positions) on 16 vCPUs (AMD EPYC).", "r²SCAN+rVV10 relaxation in a fixed cell, 6 runs (60 atoms, 9 k-points): from 32 s (8 steps) to 71 s (14 steps) on 16 vCPUs (AMD EPYC), summing to 4.8 min.", "r²SCAN+rVV10 single point, 10 runs (60 atoms): from 26 s to 3.4 min (both of those: 9 k-points, spin-polarised) on 16 vCPUs, summing to 14 min.", "r²SCAN+rVV10 single point, 2 runs (5 atoms): 6 s (108 k-points) and 11 s (384 k-points) on 4 vCPUs (Intel Xeon).", "Together these used 5.5 vCPU-hours.", "Its runs, timed or not, include those on the perfect crystal."]}}